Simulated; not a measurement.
{"formula": "SrAl12O19", "space_group": "P6_3/mmc", "property": "core-level shift in X-ray photoemission", "of": {"line": "Sr 3d", "reference": "strontium, in space group 225"}, "method": {"name": "r²SCAN without spin–orbit coupling, with a core electron taken out of one atom in a supercell of 192 atoms, and the valence electrons relaxed (ΔSCF). Our own script subtracts the reference crystal's result", "program": "VASP 6.6.1, with our DFT code and pydefect 0.10.1 for a charged supercell's images", "known_error": "In our tests on 16 lines of oxides with a gap, 11 shifts were 0.4 to 1.5 eV above the measured ones, by 1.1 on average, and the others, which were Ti's and those of the narrow-gap Bi₂O₂Se, were up to 0.8 below them."}, "notes": ["The hole leaves the supercell charged. The screening part includes a correction of +0.35 eV for its periodic images, with the electrons' permittivity of 3.1 that our DFT code gives in r²SCAN.", "Counted from the valence band's top, as the known error's measurements of such crystals are too, a shift tells as much of that top as of the atom's charge. Counted from the Fermi level, as most spectra are, the line would lie higher by up to that top's real distance from the conduction band. The top is r²SCAN's, whose error differs between kinds of state, so a small shift between two crystals with unlike tops may be the functional's.", "A positive shift is a higher binding energy than the reference's. The initial-state part is from the level's depth in the ground state, and the screening part is positive where the hole is screened less well than in the reference. Satellites, vibrations and surfaces are left out.", "The level's depth is from the crystal's own cell, and the screening part from two runs of the supercell with the same settings, with the hole and without. There the hole's atom is a species of its own, and the others may have softer PAW files.", "The reference was calculated at its measured structure.", "The remaining notes are on the crystal's structure and ground state.", "The gap in r²SCAN is typically 20 to 30% too narrow, by our tests."], "values": {"binding_energy_from_the_valence_band_top_eV": 131.26, "binding_energy_shift_eV": -2.94, "initial_state_part_eV": -4.87, "screening_part_eV": 1.93, "counted_from": "the valence band's top", "reference_counted_from": "the Fermi level"}, "structure": {"cell": {"a": 5.572, "c": 21.921}, "sites": [["Sr", "2c", "1/3", "2/3", 0.25], ["Al", "2a", 0, 0, 0], ["Al", "2b", 0, 0, 0.25], ["Al", "4f", "1/3", "2/3", 0.5284], ["Al", "4f", "1/3", "2/3", 0.6906], ["Al", "12k", 0.1682, 0.3364, 0.1088], ["O", "4e", 0, 0, 0.1496], ["O", "4f", "1/3", "2/3", 0.0543], ["O", "6h", 0.8184, 0.6368, 0.25], ["O", "12k", 0.1548, 0.3096, 0.552], ["O", "12k", 0.4976, 0.9952, 0.1482]], "relaxed_in": "r²SCAN", "starting_structure": "a calculated one from the Materials Project"}, "ground_state": {"method": "r²SCAN", "program": "our DFT code", "energy_above_hull_meV_per_atom": 0, "magnetic_order": "none"}, "run_times": {"this_property": ["Our DFT code, r²SCAN DFPT permittivity and Born charges with their ground state (64 atoms, 32 k-points, 32-point k-mesh for the field's response in a reduced basis): 6.3 min on 16 vCPUs (Intel Xeon).", "pydefect, image-charge correction: 2 s on 4 vCPUs (Intel Xeon).", "Its runs, timed or not, include those on its reference."]}}